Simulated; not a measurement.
{"film": "amorphous In–Ga–Zn oxide (In:Ga:Zn = 1:4:1)", "defect": "one H in an oxygen vacancy", "method": "Plane-wave PAW DFT in VASP 6.6.1, with the potentials In_d, Ga_d_GW, Zn, O and H, at 450 eV, in a periodic amorphous cell of about 72 metal atoms, made self-consistent at the one k-point (¼, ¼, ¼). Each run begins with a rough one in PBEsol, which in a charged cell gives a BRMIX warning, as it starts from neutral atoms. Every run is a single point at a structure that r²SCAN relaxed in our DFT code, in a cell that a learned potential had quenched. A defect's structure is a minimum from a search about one site. It needn't be the lowest there, nor its charge the stable one. The cell has one defect for about 100 O, and a uniform background cancels any charge. Its O are matched to the perfect film's by the least movement, which also names any vacant site, and a distance from the defect is from the nearest of that site and its H. r²SCAN and LAK are meta-GGAs, and HSE06 is a screened hybrid. A shift is a core electron's binding energy, as XPS sees it, less its element's mean in the perfect cell. An initial-state shift has no hole, and is that of the depth of r²SCAN's 1s level, for the metals too. A shift with the hole comes from the cost in total energy of taking an electron from one atom's O 1s, In 3d, Ga 2p or Zn 2p shell and out of the cell, while the valence electrons relax, without spin, and the atoms and the other core electrons are held. That cost less the 1s level's depth is set against its mean over eight O, or two atoms of that metal, drawn at random from the perfect cell, and the difference is added to the initial-state shift. A defect's cell is aligned with the perfect one on the levels of the half of the atoms that lie furthest from the defect. The atoms described are any hydroxyl's O, the nearest metal to any H on metal and, where electrons are trapped, the nearby metal or pair of metals whose spheres gain most s electrons in r²SCAN. Beside an H, those must also match the metals that hold the electrons in our DFT code. If that leaves no O or no metal, the most changed one is added, which is that within 4 Å whose 1s level the defect moves most, up or down. In, Ga and Zn count as bonded to O within 2.65, 2.35 and 2.5 Å, and to H within 2.45, 2.2 and 2.25, and H to O within 1.3.", "film's_making": "The film is modelled by 8 cubic, periodic and stoichiometric cells of 174 atoms, with no surface and no hydrogen of their own. A learned potential cooled each from a melt, at 10 K/ps from 1,900 to 700 K, at no pressure. r²SCAN relaxed the cells to zero pressure, though a cube keeps a shear stress of about 1 GPa, and aged them: it put a vacancy (neutral, and +2) or a proton at each O, or a hydride beside each metal atom, relaxed, undid that and relaxed again, and kept any form that was over 0.04 eV lower with no O–O or metal–metal bond. A wider search can still find lower ones. A sputtered or ALD film isn't made so, and its structure may differ.", "known_errors": "An initial-state shift can have the wrong sign beside a defect: in our first 450 or so defects, r²SCAN's hole added 0.4 to 1.0 eV at a hydroxyl, and took 0.3 to 1.0 eV from a metal with trapped electrons, 0.2 ± 0.1 from a hydride's metal and 0.1 ± 0.2 from an O beside a vacancy. Beside a charged defect that was alone, with no free carriers, the shifts would be roughly 0.2 eV higher for each positive charge and lower for each negative one, which can be 100% of them, and that isn't added. The few drawn atoms leave the zero of the shifts with a hole unsure by about 0.04 eV, or 8% of a shift of 0.5 eV. In five defects' cells, a cutoff of 600 eV or four k-points moved r²SCAN's shifts by at most 0.01 eV, or 2% of their mean size. Between gases, such shifts were within about 5% of those of PySCF with all electrons, though each metal had only two or three gases. No larger cell was tried, and no second code has repeated a film.", "lab_check": "Against hydroxyls' measured O 1s shifts in eight crystalline hydroxides and oxyhydroxides, r²SCAN's were 14% (0.16 eV) off on average, mostly too small, which passes our bar of 25%. LAK's and HSE06's were 12% off. In amorphous InGaZnO₄, ZnGa₂O₄ and ZnAl₂O₄, seven separations of O 1s from a metal's line, less the same in that metal's own oxide, were 92% (0.23 eV) off in r²SCAN, which misses that bar, though the sources themselves scatter by 0.1 to 0.3 eV. The shifts of metal–metal bonds in GaSe and InSe had the right sign and were 33% too small, but are too few for a test. No shift at a vacancy or a hydride was checked.", "series": "XPS shifts: single H atoms in oxygen vacancies in amorphous In–Ga–Zn oxide (In:Ga:Zn = 1:4:1)", "cell": {"name": "cell 5, site 85", "atoms_with_no_defect": "In12 Ga48 Zn12 O102", "side_Å": 12.86, "film's_density_g/cm³": 5.53}, "charge": "−1", "hydrogen_is": "H on metal", "metals_about_the_vacant_site_in_the_perfect_film": "InGa2", "atoms_within_4_Å_of_the_defect_or_described_below,_by_their_numbers_in_this_cell,_xyz_in_Å": "the vacant site: 0.55 -1.48 0.42; H 173: 0.00 0.00 0.00; Ga 16: 0.21 0.65 1.49; In 2: -0.67 -2.79 0.25; Ga 18: 2.20 -2.17 0.14; Ga 39: -1.70 0.39 -0.81; O 93: -1.87 0.95 0.96; O 113: 2.00 0.99 1.03; O 87: -0.75 1.11 -2.21; O 148: -1.84 -1.42 -1.20; O 133: 0.30 -0.48 2.96; O 156: -1.70 -2.01 1.98; O 78: 3.08 -1.62 1.89; O 99: 2.50 -3.97 0.87; O 88: -0.22 -4.53 1.46; Ga 25: 2.02 -1.08 3.39; O 82: 3.66 -0.70 -0.50; O 83: 2.61 -3.16 -1.64; Ga 49: -0.67 -2.18 3.48; O 118: 1.07 -2.88 3.45; O 170: 0.10 2.29 2.51; Ga 45: 1.36 -4.29 2.31; Zn 64: -2.70 -0.42 2.19; O 117: 1.98 -0.45 -2.86; O 141: 0.86 3.46 -0.17; Ga 53: 2.48 2.63 0.34; In 8: 0.85 2.39 -2.66; Ga 34: 3.20 0.44 -1.85; O 158: 2.59 2.13 -1.64; O 76: -3.41 1.03 -1.46; O 166: -1.83 -4.31 -0.92; In 4: 1.48 -2.52 -3.29", "about_this_form": ["A wider search in r²SCAN has since found a lower form at this site and charge.", "Its H is bonded as at charge +1, and metals nearby trap the two further electrons. Except in Ga-rich films with no In, such forms nearly always lie over their site's form at +1 in HSE06, even with the Fermi level at the conduction edge."], "atoms": [{"line": "O 1s of atom 170", "is": "the most changed O within 4 Å", "neighbours_(and_how_many_O_each_metal_has)": "Ga at 1.86 Å (4 O), Ga at 1.94 Å (4 O), Zn at 2.07 Å (5 O), In at 2.35 Å (6 O)", "from_the_defect_Å": 3.4, "in_the_perfect_film": "Ga at 1.84 Å (4 O), Zn at 2.04 Å (5 O), Ga at 2.18 Å (5 O), In at 2.27 Å (6 O)", "moved_from_there_Å": 0.1, "initial-state_shift_in_r²SCAN_eV": -0.01, "of_which_the_change_from_the_perfect_film_eV": 0.42, "shift_with_the_hole_eV": {"r²SCAN": -0.04, "LAK": -0.05, "HSE06": -0.05}}, {"line": "Ga 2p of atom 16", "is": "the nearest metal to an H on metal", "neighbours": "O at 1.86, 1.88, 1.94 and 2.17 Å; H at 1.64 Å; nearest metal Ga at 3.00 Å", "from_the_defect_Å": 1.64, "in_the_perfect_film": "O at 1.83, 1.85, 1.91, 2.10 and 2.18 Å; nearest metal Ga at 3.00 Å", "moved_from_there_Å": 0.34, "initial-state_shift_in_r²SCAN_eV": -0.29, "of_which_the_change_from_the_perfect_film_eV": 0.05, "shift_with_the_hole_eV": {"r²SCAN": -0.52, "LAK": -0.5, "HSE06": -0.57}}, {"line": "Ga 2p of atom 18", "is": "a metal with a share of the trapped electrons", "neighbours": "O at 1.96, 2.04, 2.07 and 2.17 Å; nearest metal Ga at 2.87 Å", "from_the_defect_Å": 1.81, "in_the_perfect_film": "O at 1.87, 1.94, 1.98, 2.00 and 2.05 Å; nearest metal Ga at 2.92 Å", "moved_from_there_Å": 0.19, "s_electrons_gained_in_r²SCAN": 0.12, "initial-state_shift_in_r²SCAN_eV": 0.23, "of_which_the_change_from_the_perfect_film_eV": 0.27, "shift_with_the_hole_eV": {"r²SCAN": -0.43, "LAK": -0.4, "HSE06": -0.46}}, {"line": "In 3d of atom 2", "is": "a metal with a share of the trapped electrons", "neighbours": "O at 2.16, 2.17, 2.24 and 2.31 Å; nearest metal Ga at 2.94 Å", "from_the_defect_Å": 1.8, "in_the_perfect_film": "O at 2.11, 2.12, 2.17, 2.18, 2.27 and 2.55 Å; nearest metal Ga at 3.30 Å", "moved_from_there_Å": 0.5, "s_electrons_gained_in_r²SCAN": 0.12, "initial-state_shift_in_r²SCAN_eV": 0.01, "of_which_the_change_from_the_perfect_film_eV": 0.05, "shift_with_the_hole_eV": {"r²SCAN": -0.6, "LAK": -0.59, "HSE06": -0.65}}], "other_atoms_within_4_Å": {"columns": "the atom (and its neighbours), its distance from the defect in Å, its initial-state shift in r²SCAN, and the change in that from the perfect film, in eV", "rows": ["Ga 39 (4 O and 1 H, was 4 O) 1.92 0.00 -0.06", "O 93 (Ga3Zn, was Ga2Zn) 2.30 -0.04 -0.36", "O 113 (InGa2) 2.46 -1.05 -0.23", "O 87 (InGa2) 2.59 0.27 -0.27", "O 148 (InGa2) 2.61 0.12 -0.19", "O 133 (Ga3) 2.75 -0.53 0.12", "O 156 (InGaZn) 2.78 -0.51 0.03", "O 78 (InGa3) 2.94 -0.11 -0.09", "O 99 (Ga3) 3.19 -0.33 0.04", "O 88 (InGaZn) 3.32 -0.82 -0.21", "Ga 25 (5 O) 3.34 -0.48 -0.01", "O 82 (InGa3) 3.34 0.35 -0.15", "O 83 (In2Ga2, was InGa2) 3.36 -0.23 0.08", "Ga 49 (5 O) 3.37 -0.19 0.17", "O 118 (Ga3) 3.38 -0.38 0.03", "Ga 45 (4 O) 3.49 -0.47 0.05", "Zn 64 (4 O) 3.50 0.09 -0.09", "O 117 (InGaZn) 3.51 -0.30 0.13", "O 141 (InGa2, was In2Ga2) 3.57 0.05 -0.11", "Ga 53 (5 O) 3.63 -0.33 -0.01", "In 8 (4 O, was 5 O) 3.67 0.42 -0.01", "Ga 34 (4 O) 3.72 -0.06 -0.01", "O 158 (InGa2) 3.74 0.19 0.06", "O 76 (InGa2) 3.85 0.18 -0.28", "O 166 (InGa2) 3.93 -0.32 -0.13", "In 4 (5 O) 3.96 -0.29 0.07"]}, "initial-state_shifts_in_r²SCAN_of_the_cell's_101_O": {"mean_change_from_the_perfect_film_of_the_18_within_4_Å_eV": -0.06, "greatest_eV": {"here": 1.13, "at_the_same_sites_in_the_perfect_film": 1.21}, "number_over_+0.8_eV": {"here": 2, "at_the_same_sites_in_the_perfect_film": 3}}, "rough_addition_to_the_shifts_beside_the_defect_if_it_were_alone,_with_no_background_or_free_carriers,_as_a_point_charge_in_the_film's_calculated_static_permittivity_eV": -0.22, "mean_seconds_for_one_hole_on_16_vCPUs,_with_the_last_two_starting_from_r²SCAN's_orbitals": {"the start in PBEsol": 217, "r²SCAN": 348, "LAK": 344, "HSE06": 2541}, "run_times": ["r²SCAN ground state, with core levels and field gradients, in VASP, 2 runs (174 atoms): 490 to 718 s each on 16 vCPUs (AMD EPYC, Intel Xeon).", "single points with a core hole in r²SCAN, then LAK, then HSE06, in VASP, 4 runs (174 atoms): 2,480 to 4,536 s each on 16 vCPUs (AMD EPYC, Intel Xeon).", "LAK ground state, with core levels and field gradients, in VASP (174 atoms): 703 s on 16 vCPUs (Intel Xeon).", "HSE06 ground state, with core levels and field gradients, in VASP (174 atoms): 5,469 s on 16 vCPUs (Intel Xeon)."]}